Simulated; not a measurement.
{"formula": "ZnAlPS", "space_group": "R3m", "property": "vacancy", "of": {"defect": "S vacancy", "charge": 0}, "method": {"name": "r²SCAN supercell, relaxed in a fixed cell", "program": "dft", "known_error": "In 25 pure metals the vacancy's energy was 0.3 eV from the measured one on average and up to 1.1 eV off, and five vacancies other than O's in compounds with a gap were 0.2 to 1.1 eV too low; no alloy or metallic compound was checked, and of magnetic compounds only two oxides, whose O vacancies were 0.3 and 0.9 eV too high."}, "notes": ["It is in a supercell of 64 atoms that repeats every 10.9 Å.", "In the compound the chemical potential of S is at most its element's, and wherever it is lower, the vacancy costs less by as much.", "Only the neutral defect was calculated, though in a crystal with a gap a charged one may cost less.", "The remaining notes are on the crystal's structure and ground state.", "The gap in r²SCAN is typically 20 to 30% too narrow, by our tests."], "structure": {"cell": {"a": 3.847, "c": 18.768}, "sites": [["Zn", "3a", 0, 0, 0], ["Al", "3a", 0, 0, 0.4977], ["P", "3a", 0, 0, 0.1243], ["S", "3a", 0, 0, 0.6207]], "relaxed_in": "r²SCAN", "starting_structure": "a calculated one, made by putting other elements into a structure from the Materials Project or the Crystallography Open Database and relaxing it with the learned potential PET-OMat"}, "values": {"formation_energy_with_its_atom_put_in_its_element_eV": 4.29, "the_same_with_no_atom_moved_eV": 4.62, "element_as": "orthorhombic S₈ (space group Fddd)", "change_of_net_moment_muB": 0.0}, "ground_state": {"method": "r²SCAN", "program": "dft", "energy_above_hull_meV_per_atom": 0, "magnetic_order": "none"}, "notes_on_the_results": {"notes": ["Relaxing moves the nearest atoms: 1 Al by 0.28 Å inwards; 3 Zn by between 0.47 Å inwards and 0.38 Å outwards. The distances that shorten by 0.4 Å or more, to under 3.6 Å, are 1 Zn–Zn from 3.85 to 2.98 Å and 2 Al–Zn from 3.87 to 3.23 Å.", "The crystal's gap in r²SCAN is 2.56 eV, and the vacancy leaves no level deep in it, and no free electrons or holes. Its filled levels lie in the valence band or near it, so any electrons that it frees lie that low, which doesn't rule out a deep donor.", "A learned potential (PET-OMat) gave DFT its first guess. It also pushed the atoms around this vacancy to look for other minima, and the lowest that it reached in that way led DFT to the form that counts. Such a search can miss a still lower one. Also relaxed: the same site from its first guess, 0.06 eV higher (its largest move is Al's 0.29 Å)."]}, "run_times": {"this_property": ["The learned potential PET-OMat, relaxations of a supercell with a vacancy (63 atoms, 1 defect position): 30 s on 16 vCPUs (Intel Xeon).", "r²SCAN relaxation in a fixed cell, 3 runs (4 k-points): from 14 s (63 atoms, 4 steps) to 23 s (64 atoms, 5 steps) on 16 vCPUs (AMD EPYC), summing to 58 s.", "r²SCAN single point, 4 runs (63 atoms): from 21 s to 45 s (both of those: 3×3×3 k-mesh) on 16 vCPUs (AMD EPYC), summing to 2.0 min.", "r²SCAN single point, 5 runs: from 6 s (4 atoms, 64 k-points) to 57 s (63 atoms, 4 k-points, spin-polarised) on 4 vCPUs (AMD EPYC), summing to 2.2 min.", "Together these used 64 vCPU-minutes.", "Its runs, timed or not, include those on the perfect crystal, but not any shared ones behind its element's energy."]}}